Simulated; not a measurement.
{"formula": "VRu2Ir", "space_group": "Ama2", "property": "orbital make-up of the electronic states", "method": {"name": "r²SCAN, with Löwdin's projections of the states", "program": "our DFT code", "known_error": "In our tests on 61 crystals, our DFT code and VASP agreed within 0.05 eV on a centre and 1 point on a share nine times in ten, but another choice of orbitals often changes a share by 10 to 60% of itself, and typically moves a centre by 0.1 eV, or by 0.3 for an early metal's d and 0.7 for a metal's p."}, "notes": ["Our DFT code projects the states on free atoms' orbitals, made orthogonal by Löwdin's method, and our own script averages over energy, so counts and shares are approximate.", "A shell's centre is the mean energy of the middle 80% of its filled states, over all its element's atoms, and its marks are the means around their 10% and 90% points. Its count includes its share of the bonds, so a formally empty shell has one too.", "Energies are from the Fermi level, and states are counted down to −12 eV, or −17 for V 3d. A shell may have gaps between its marks, so its centre is a mean and needn't be a level. Weight in a distant band can pull a mark far out, and the centre too.", "Densities of states are of both spins, and are converged to about 5%, except beside narrow peaks and in dips. Those at the Fermi level are averaged over about 0.1 eV, so beside a steep edge they take in its tail.", "The rest of the states lies in shells that aren't named, such as most elements' outer s, or in no orbital, as between the atoms. Most metals' empty p shells aren't projected on, so their neighbours' counts and shares take in part of that weight.", "These states are calculated without spin–orbit coupling, which would split Ir 5d.", "The remaining notes are on the crystal's structure and ground state.", "r²SCAN can give a metal moments that are too large, or that the real one lacks, and can choose the wrong order."], "structure": {"cell": {"a": 4.262, "b": 9.391, "c": 5.423}, "sites": [["V", "4b", 0.25, 0.1679, 0], ["Ru", "4b", 0.25, 0.169, 0.4985], ["Ru", "4b", 0.25, 0.4139, 0.7467], ["Ir", "4b", 0.25, 0.4145, 0.2511]], "relaxed_in": "r²SCAN", "starting_structure": "a calculated one from the Open Quantum Materials Database"}, "values": {"filled_shells": {"V 3d": {"electrons_per_atom": 3.8, "centre_eV": -2.09, "lower_mark_eV": -5.1, "upper_mark_eV": -0.3}, "Ru 4d": {"electrons_per_atom": 7.2, "centre_eV": -2.9, "lower_mark_eV": -5.4, "upper_mark_eV": -0.7}, "Ir 5d": {"electrons_per_atom": 7.8, "centre_eV": -3.64, "lower_mark_eV": -5.8, "upper_mark_eV": -1.0}}, "states_at_the_fermi_level_per_eV_per_atom": 0.93, "mean_states_per_eV_per_atom_in_ranges_from_the_fermi_level": {"−1.5 to 0 eV": 1.17, "−0.3 to 0 eV": 1.15, "0 to 0.3 eV": 0.86, "0 to 1.5 eV": 0.73}, "shares_at_the_fermi_level_percent": {"Ru 4d": 47, "V 3d": 27, "Ir 5d": 15, "the rest": 11}, "states_at_the_fermi_level_per_eV_per_atom_of_its_element": {"V 3d": 0.99, "Ru 4d": 0.87, "Ir 5d": 0.56}}, "ground_state": {"method": "r²SCAN", "program": "our DFT code", "energy_above_hull_meV_per_atom": 26, "magnetic_order": "ferromagnetic"}, "notes_on_the_results": {"notes": ["Within 1.5 eV of the Fermi level the density of states, per eV and atom and averaged over about 0.1 eV, is highest (1.43) at −1.15 eV. Within 1.5 eV of the Fermi level it is lowest (0.50) at +0.75 eV.", "The remaining notes are on the crystal's structure and ground state.", "Another structure of this formula, one from OQMD in space group P1, lies 20 meV per atom below the crystal."]}, "run_times": {"this_property": ["Our DFT code, r²SCAN single point with density of states (8 atoms, 8×8×8 k-mesh, 3,136-point k-mesh for the density of states, spin-polarised): 94 s on 16 vCPUs (AMD EPYC)."]}}